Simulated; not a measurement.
{"formula": "Cs2In2(Te4O10)(TeO3)2", "space_group": "P-1", "property": "an insulator's band gap by Slater's half-occupation idea, a semilocal stand-in for GW", "method": {"name": "the DFT-1/2 method, starting from the crystal as relaxed in r²SCAN", "program": "VASP 6.6.1; Quantum ESPRESSO 7.5 for the free atoms' tabulated potentials", "run_in": "PBEsol-1/2", "in_general": "Ferreira, Marques and Teles's method (2008) adds to PBEsol the change in an atom's potential on losing half an electron, cut off to give the widest gap. It is self-consistent, without spin–orbit coupling. Against Tran and Blaha's measured gaps (2017), ours average 0.3 eV too wide for 32 semiconductors (at worst 1.0), and too narrow for five wide-gap oxides (0.5), seven wide-gap halides (1.0), and copper(I) oxide and halides (0.9). Quantum ESPRESSO's atomic code gives that change in the potential, and VASP the levels. Our own scripts trim the change, add it to the PAW data, choose the shells and radii, and find the band edges.", "caveats": ["Its base functional and its rule for d shells were kept here partly because the alternatives overshot measured gaps further, and this crystal may have been among those compared."]}, "caution": "Some of these results are doubtful; see the notes after them.", "structure": {"cell": {"a": 5.831, "b": 7.849, "c": 11.349, "alpha": 79.27, "beta": 89.44, "gamma": 70.03}, "sites": [["Cs", "2i", 0.1743, 0.6128, 0.3385], ["In", "1a", 0, 0, 0], ["In", "1f", 0.5, 0, 0.5], ["Te", "2i", 0.0721, 0.8276, 0.6524], ["Te", "2i", 0.2191, 0.5136, 0.9206], ["Te", "2i", 0.4856, 0.0227, 0.1655], ["O", "2i", 0.1108, 0.4708, 0.1016], ["O", "2i", 0.1683, 0.222, 0.4278], ["O", "2i", 0.1724, 0.7611, 0.9194], ["O", "2i", 0.2278, 0.5778, 0.7341], ["O", "2i", 0.2413, 0.127, 0.9025], ["O", "2i", 0.2761, 0.8928, 0.1477], ["O", "2i", 0.2884, 0.8168, 0.5296], ["O", "2i", 0.4076, 0.0775, 0.6733]], "relaxed_in": "r²SCAN", "starting_structure": "a measured one from the Crystallography Open Database"}, "values": {"band_gap_in_PBEsol-1/2_in_eV": 4.2, "excess_of_the_least_direct_gap_over_the_band_gap_in_PBEsol-1/2_in_eV": 0.06}, "notes_on_the_results": {"notes": ["Band gap in PBEsol-1/2, by VASP, on the structure that r²SCAN gave: 4.20 eV, indirect, from a point near k = (0.17, 0.5, 0.22) to the zone-boundary point k = (0.5, 0.5, 0.5). The least direct gap is 4.26 eV, at a point near k = (0.53, 0.35, −0.44). Here k is in the reciprocal axes of the conventional cell.", "In plain PBEsol, the valence top's projection on the atoms' orbitals is 79% O p and 11% Te p. Half an electron was taken from O 2p.", "The radius was scanned on a coarser k-mesh, where plain PBEsol gives a gap of 3.10 eV. With O 2p's potential cut off at 1.24, 1.45 and 1.70 Å, the gap is 4.13, 4.21 and 4.02 eV, so 1.40 Å was taken, at the peak of a curve through those.", "With the correction, Te 5p holds 15% of the top on that mesh, short of the quarter from which a shell is corrected. Correcting it too, with a quarter of an electron from each bonded shell, would give 3.64 eV there, in place of 4.21. That threshold is only a convention, and a like crystal may fall on its other side.", "With the correction, the projection is 68% O p, 15% Te p and 14% Te s at the valence top, and 45% Te p and 28% O p at the conduction bottom.", "Band gap in r²SCAN itself, by our DFT code in the ground state: 3.55 eV, indirect, from a point near k = (0.22, 0.54, 0.47) to a point near k = (0.5, 0.3, 0.33)."]}, "run_times": {"this_calculation": ["VASP, PBEsol-1/2 ground state and band-edge search, with the coarser runs that choose the correction (26 atoms, 24 k-points): 43 min on 16 vCPUs (AMD EPYC)."]}}